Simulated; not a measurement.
{"material": "amorphous SiO₂/largely crystalline HfO₂ with an oxide layer of 75% C and 25% Dy", "family": "dipole layers between amorphous silica and largely crystalline hafnia", "design": {"dopant": "Dy", "codopant": "C", "share": 75}, "added_cations_1e14_per_cm2": {"C": 5.44, "Dy": 1.81}, "method": "Learned potentials made this structure. NEP89 quenched the two films, and PET-MAD relaxed them, and then, with every mass set to 25 u, melted the middle of the stack at 5000 K, held it at 3200 K for 4.5 ps, cooled it to 1400 K in 9 ps and then to 100 K, and relaxed it. r²SCAN in our DFT code at 500 eV (PAW, Γ point, dipole correction) then relaxed it for up to 12 steps, towards 0.12 eV/Å. Atoms tagged 0 stayed where the potentials put them, and those tagged 2 moved as one body. The undoped stacks' and crystalline oxides' values were calculated beforehand in our DFT code, with the same PAW files. A threshold shift is the vacuum step of a blank, which is the same stack with a layer of HfO₂, less this stack's. The learned potential is poor for open 4f shells, so it melted Y in place of Dy, and only the DFT relaxation tells the two apart. There Dy is trivalent, with its 4f electrons held in the core, so their levels are left out of the gap. In trials with C alone, no chain of bonds joined the silica to the hafnia in 12 of 16 cells. The shift of such a cell is that of two separate faces with the oxide between them, and not of a bonded gate stack. About half of the carbon was free CO₂.", "check_against_measurements": "This method missed its check: for six elements, differences between mean shifts were 0.32 V off, where 0.25 was allowed and predicting no change gives 0.44. That supports a large change's direction, and not its size. The other quantities are unchecked. No measured shift was compared for C. Measured with Dy alone, in other stacks: about −0.25 V from a 1 nm cap, of which an unknown share reached the interface (Van Elshocht et al., Journal of Vacuum Science and Technology B 27, 209, 2009).", "limits": "There is no silicon channel, gate metal or fixed charge, and the layer was put at the interface by hand. The potentials have no explicit long-range electrostatics. PET-MAD's energies favour large dipoles more than r²SCAN's do, so it probably exaggerates differences between layers. The slab's free faces can set its gap. The melt's height is fixed by an assumed volume for each oxide, which the added thickness mostly repeats.", "note": "This is one small glass. Its step scatters from glass to glass by 0.6 to 1.2 V, depending on the layer, so only the mean of many is a prediction. A state's shares are as our DFT code divides it among the atoms, and another division would give other shares.", "caution": "Some of these results are doubtful; see the notes after them.", "zero_of_the_shifts": "The blank only adds HfO₂ to HfO₂, which should shift nothing, yet its vacuum step lies 0.26 ± 0.05 V from that of the stack with no layer, for an unknown cause. So the zero of these shifts is unsure by about that much, and those from the blank were mostly more negative than the measured ones.", "r2SCAN": {"vacuum_step_hafnia_less_silica_eV": 1.788, "slab_gap_eV": 2.438, "highest_filled_state_shares": {"O": 0.95, "Si": 0.0, "Hf": 0.05, "C": 0.0, "Dy": 0.0}, "lowest_empty_state_shares": {"O": 0.69, "Si": 0.3, "Hf": 0.0, "C": 0.01, "Dy": 0.0}, "threshold_shift_V": -2.584, "largest_force_left_eV_per_angstrom": 0.432, "dopants": {"C": {"effective_coordination_number": 2.33, "oxygen_bond_angstrom": 1.203, "share_of_its_oxygens_on_Si": 0.0, "share_of_its_oxygens_on_Hf": 0.14}, "Dy": {"effective_coordination_number": 4.36, "oxygen_bond_angstrom": 2.187, "share_of_its_oxygens_on_Si": 0.1, "share_of_its_oxygens_on_Hf": 0.4}}, "Si_O_Si_bridges": 48, "oxygens_on_one_Si": 0, "O_O_bonds": 0}, "structure_from_the_learned_potentials": {"cell_angstrom": [10.5, 10.5, 30.0], "elements": "O Si O O Si O O O Si O O O Si Si O O Si O O Si Si Si O O O O O O O Si Si O O Si O Si Si O Si O O O O O O O Si O O Si O Si O Si O Si O O O Si O O O Si O O Si Si O O O O O O Hf O O Hf O Hf O Hf O O Hf O O O O O O Hf O O Hf Hf O O Hf O Hf O O O O O O Hf Hf Hf O Hf O Hf Hf O Hf O O O O Hf O O O Hf Hf O O Hf O O O Hf O O Hf O O O Hf O O O C C O O O O O O O O C O O C O C C O Dy O Dy O O", "tags": "11101001111001111000000001101101110011010000100011111010011010010000101122212222121121212211212111112211211111222112112211221221122212111222122111111111111111111111111", "positions_angstrom": [[0.356, 8.412, 12.362], [9.713, 9.486, 11.968], [5.982, 6.196, 9.074], [5.727, 4.44, 7.297], [4.09, 8.191, 11.65], [9.86, 3.636, 5.897], [4.069, 10.345, 7.636], [7.545, 7.874, 10.396], [0.698, 1.569, 11.831], [6.858, 3.897, 9.683], [5.61, 8.023, 12.309], [3.89, 1.062, 5.293], [5.192, 7.603, 6.081], [6.134, 1.223, 10.839], [0.948, 4.667, 9.939], [3.232, 5.729, 9.068], [1.636, 5.965, 9.204], [2.062, 2.992, 5.646], [9.553, 6.292, 6.055], [6.739, 4.906, 8.454], [4.602, 10.347, 6.09], [10.162, 10.208, 6.523], [0.714, 2.523, 7.833], [4.682, 3.587, 5.209], [3.867, 2.398, 7.552], [8.213, 9.087, 12.642], [2.213, 1.264, 12.291], [0.279, 1.008, 5.726], [8.954, 2.359, 9.165], [8.515, 8.658, 9.328], [3.622, 2.554, 5.932], [1.338, 7.229, 10.206], [4.837, 1.572, 11.772], [6.922, 8.703, 11.622], [6.201, 0.14, 6.258], [4.479, 6.776, 8.925], [1.288, 7.196, 11.827], [0.597, 1.389, 10.238], [4.22, 1.172, 8.578], [3.205, 0.981, 9.83], [7.399, 4.626, 5.321], [4.439, 8.884, 5.383], [8.222, 4.952, 7.768], [5.248, 6.187, 5.286], [5.689, 1.348, 9.279], [1.017, 6.368, 7.762], [5.783, 4.693, 5.704], [9.318, 7.638, 8.391], [1.715, 8.435, 20.289], [0.151, 4.481, 11.363], [3.648, 9.722, 11.82], [3.462, 0.766, 11.419], [10.148, 0.475, 12.467], [8.778, 4.847, 6.221], [6.464, 10.176, 11.169], [7.301, 9.563, 6.76], [8.658, 9.953, 5.982], [0.477, 3.126, 12.196], [2.859, 7.332, 12.33], [10.303, 7.266, 7.146], [7.45, 2.058, 11.267], [10.142, 0.188, 8.077], [4.367, 7.405, 7.451], [8.143, 3.175, 10.303], [7.586, 9.566, 8.363], [0.325, 8.695, 6.492], [10.347, 1.604, 8.844], [0.586, 2.57, 6.218], [9.06, 4.296, 11.042], [6.732, 8.081, 6.358], [9.463, 9.498, 10.364], [4.276, 7.889, 10.081], [8.718, 9.432, 22.777], [5.219, 6.71, 22.976], [1.72, 8.184, 24.362], [6.906, 8.306, 15.2], [3.461, 1.788, 24.786], [10.465, 0.347, 23.256], [5.212, 4.18, 22.779], [10.466, 5.596, 23.263], [8.892, 7.7, 16.089], [5.221, 8.183, 24.366], [1.852, 1.49, 19.401], [5.765, 8.091, 19.911], [6.967, 0.346, 23.263], [7.078, 2.235, 14.244], [6.964, 1.785, 24.791], [7.124, 0.191, 21.079], [10.469, 9.479, 24.729], [1.717, 6.709, 22.974], [3.764, 6.036, 16.213], [7.645, 8.784, 20.331], [1.715, 1.46, 22.97], [5.37, 2.11, 18.669], [8.713, 2.932, 24.367], [1.46, 3.091, 20.73], [3.592, 5.664, 21.126], [5.589, 4.809, 18.774], [6.944, 3.193, 18.286], [6.019, 1.21, 15.888], [1.713, 2.931, 24.363], [6.972, 9.479, 24.739], [3.815, 9.854, 18.737], [0.332, 6.684, 18.304], [3.468, 7.04, 24.786], [1.851, 9.737, 14.866], [1.822, 4.388, 19.383], [8.666, 1.455, 20.518], [8.68, 4.84, 20.614], [0.866, 10.155, 19.728], [10.465, 1.785, 24.787], [3.466, 5.596, 23.261], [8.718, 6.71, 22.975], [3.825, 8.688, 20.277], [3.856, 1.225, 19.533], [8.716, 1.462, 22.973], [8.918, 6.747, 18.056], [0.373, 10.069, 17.825], [3.471, 9.482, 24.737], [10.47, 7.037, 24.79], [4.488, 4.839, 11.618], [5.022, 4.378, 20.711], [5.224, 9.43, 22.781], [5.217, 1.458, 22.977], [9.926, 3.145, 20.469], [8.72, 8.183, 24.363], [6.966, 5.595, 23.264], [0.075, 0.843, 21.202], [6.847, 3.267, 16.218], [3.466, 0.346, 23.26], [6.956, 4.228, 24.74], [1.723, 9.431, 22.776], [6.813, 5.429, 21.211], [5.213, 2.934, 24.365], [6.633, 5.188, 13.588], [3.365, 7.084, 18.932], [1.591, 6.326, 19.778], [8.707, 4.182, 22.782], [6.97, 7.036, 24.791], [1.713, 4.18, 22.78], [8.963, 10.288, 17.573], [10.458, 4.228, 24.736], [3.462, 4.231, 24.737], [8.74, 0.112, 15.69], [2.655, 5.777, 15.944], [7.72, 5.13, 13.987], [1.568, 5.542, 15.665], [7.82, 8.686, 18.25], [9.258, 9.972, 19.792], [3.648, 2.854, 20.806], [8.329, 1.543, 18.432], [3.579, 4.237, 13.664], [8.814, 5.133, 14.366], [7.345, 3.088, 20.35], [2.991, 9.563, 14.9], [0.59, 5.78, 12.253], [3.578, 0.051, 21.141], [4.051, 4.535, 12.648], [0.084, 5.61, 21.125], [7.62, 7.577, 15.926], [6.625, 2.255, 15.433], [8.408, 4.839, 18.535], [5.273, 6.796, 18.097], [8.582, 7.005, 20.04], [7.178, 10.451, 14.455], [7.075, 6.616, 16.654], [4.14, 9.364, 14.919]]}, "structure_after_r2SCAN": {"cell_angstrom": [10.5, 10.5, 30.0], "elements": "O Si O O Si O O O Si O O O Si Si O O Si O O Si Si Si O O O O O O O Si Si O O Si O Si Si O Si O O O O O O O Si O O Si O Si O Si O Si O O O Si O O O Si O O Si Si O O O O O O Hf O O Hf O Hf O Hf O O Hf O O O O O O Hf O O Hf Hf O O Hf O Hf O O O O O O Hf Hf Hf O Hf O Hf Hf O Hf O O O O Hf O O O Hf Hf O O Hf O O O Hf O O Hf O O O Hf O O O C C O O O O O O O O C O O C O C C O Dy O Dy O O", "tags": "11101001111001111000000001101101110011010000100011111010011010010000101122212222121121212211212111112211211111222112112211221221122212111222122111111111111111111111111", "positions_angstrom": [[0.381, 8.422, 12.354], [9.721, 9.487, 11.978], [5.986, 6.2, 9.057], [5.727, 4.44, 7.297], [4.111, 8.172, 11.658], [9.86, 3.636, 5.897], [4.069, 10.345, 7.636], [7.557, 7.853, 10.405], [0.714, 1.564, 11.829], [6.867, 3.905, 9.681], [5.633, 8.013, 12.309], [3.89, 1.062, 5.293], [5.192, 7.603, 6.081], [6.152, 1.194, 10.838], [0.945, 4.674, 9.926], [3.237, 5.725, 9.065], [1.638, 5.972, 9.211], [2.062, 2.992, 5.646], [9.553, 6.292, 6.055], [6.739, 4.906, 8.454], [4.602, 10.347, 6.09], [10.162, 10.208, 6.523], [0.714, 2.523, 7.833], [4.682, 3.587, 5.209], [3.867, 2.398, 7.552], [8.24, 9.031, 12.658], [2.226, 1.244, 12.27], [0.279, 1.008, 5.726], [8.95, 2.359, 9.147], [8.507, 8.652, 9.342], [3.622, 2.554, 5.932], [1.349, 7.234, 10.206], [4.859, 1.54, 11.764], [6.942, 8.71, 11.632], [6.201, 0.14, 6.258], [4.479, 6.776, 8.925], [1.304, 7.195, 11.834], [0.598, 1.387, 10.23], [4.22, 1.172, 8.578], [3.212, 0.959, 9.827], [7.399, 4.626, 5.321], [4.439, 8.884, 5.383], [8.222, 4.952, 7.768], [5.248, 6.187, 5.286], [5.688, 1.361, 9.271], [1.017, 6.368, 7.762], [5.783, 4.693, 5.704], [9.318, 7.638, 8.391], [2.108, 7.575, 20.767], [0.163, 4.48, 11.36], [3.667, 9.7, 11.82], [3.483, 0.744, 11.421], [10.168, 0.472, 12.456], [8.778, 4.847, 6.221], [6.504, 10.14, 11.062], [7.301, 9.563, 6.76], [8.658, 9.953, 5.982], [0.529, 3.129, 12.168], [2.876, 7.312, 12.319], [10.303, 7.266, 7.146], [7.457, 2.05, 11.255], [10.142, 0.188, 8.077], [4.367, 7.405, 7.451], [8.146, 3.168, 10.302], [7.586, 9.566, 8.363], [0.325, 8.695, 6.492], [10.347, 1.604, 8.844], [0.586, 2.57, 6.218], [9.076, 4.277, 11.034], [6.732, 8.081, 6.358], [9.459, 9.494, 10.37], [4.292, 7.879, 10.083], [9.055, 8.591, 23.261], [5.555, 5.869, 23.46], [2.056, 7.343, 24.846], [7.442, 7.025, 15.348], [3.797, 0.947, 25.27], [10.802, -0.494, 23.74], [5.548, 3.339, 23.264], [10.802, 4.755, 23.747], [9.302, 6.304, 16.39], [5.558, 7.342, 24.851], [2.223, 0.63, 19.866], [6.174, 7.305, 20.385], [7.303, -0.495, 23.747], [7.166, 0.984, 14.77], [7.301, 0.944, 25.275], [7.506, -0.663, 21.535], [10.805, 8.638, 25.213], [2.053, 5.868, 23.458], [4.294, 5.884, 16.587], [8.063, 7.948, 20.766], [2.052, 0.619, 23.454], [5.723, 1.276, 19.138], [9.049, 2.091, 24.851], [1.804, 2.142, 21.291], [3.937, 4.807, 21.61], [5.959, 3.936, 19.266], [7.317, 2.341, 18.79], [6.767, -0.014, 16.708], [2.05, 2.09, 24.847], [7.308, 8.638, 25.223], [4.202, 9.009, 19.212], [0.736, 5.808, 18.836], [3.805, 6.198, 25.27], [2.737, 9.806, 15.361], [2.147, 3.492, 19.976], [9.041, 0.616, 21.002], [9.033, 4.008, 21.12], [1.272, 9.301, 20.22], [10.802, 0.944, 25.271], [3.803, 4.755, 23.745], [9.054, 5.869, 23.459], [4.2, 7.848, 20.757], [4.218, 0.377, 20.014], [9.052, 0.622, 23.458], [9.353, 5.836, 18.517], [0.785, 9.23, 18.309], [3.807, 8.641, 25.222], [10.806, 6.196, 25.274], [4.548, 4.748, 11.84], [5.363, 3.505, 21.211], [5.56, 8.589, 23.265], [5.553, 0.618, 23.461], [10.279, 2.315, 21.025], [9.056, 7.342, 24.848], [7.302, 4.754, 23.748], [0.469, 0.019, 21.668], [7.213, 2.184, 16.673], [3.802, -0.495, 23.744], [7.293, 3.387, 25.225], [2.059, 8.59, 23.26], [7.148, 4.57, 21.685], [5.549, 2.093, 24.85], [6.778, 3.953, 13.87], [3.776, 6.202, 19.444], [1.988, 5.425, 20.348], [9.044, 3.341, 23.267], [7.307, 6.195, 25.276], [2.05, 3.34, 23.264], [9.389, 9.476, 18.041], [10.795, 3.387, 25.221], [3.798, 3.39, 25.222], [9.276, -1.052, 16.097], [3.184, 5.581, 16.367], [7.878, 3.692, 14.153], [2.106, 5.281, 16.105], [8.31, 7.807, 18.607], [9.656, 9.135, 20.254], [4.006, 1.974, 21.316], [8.754, 0.727, 18.911], [3.821, 3.929, 13.883], [8.997, 3.482, 14.393], [7.702, 2.226, 20.82], [3.822, 9.454, 15.216], [0.582, 5.786, 12.24], [3.891, -0.804, 21.611], [4.198, 4.334, 12.868], [0.399, 4.833, 21.616], [8.029, 6.338, 16.244], [7.032, 1.076, 16.048], [8.794, 3.958, 19.011], [5.728, 5.959, 18.684], [8.904, 6.142, 20.484], [7.573, 9.224, 15.068], [7.33, 5.66, 17.111], [4.909, 9.068, 15.027]]}, "notes_on_the_results": {"known_limit": "Where our DFT code holds a lanthanide's 4f shell in the core, it uses pslibrary's PAW files with an added f projector. That projector was set by agreement with VASP, so a repeat in VASP isn't wholly independent. "}, "run_times": ["melt and quench of 2 cells with the learned potential PET-MAD, 64 runs (167 atoms): 2,157 to 5,094 s each on 4 vCPUs (AMD EPYC, Intel Xeon).", "r²SCAN relaxation in our DFT code, 122 runs (167 atoms): 182 to 1,385 s each on 16 vCPUs (AMD EPYC, Intel Xeon).", "HSE06 single point in our DFT code, 4 runs (167 atoms): 470 to 719 s each on 16 vCPUs (AMD EPYC).", "r²SCAN relaxation in our DFT code (167 atoms): 643 s on 16 vCPUs (AMD EPYC)."]}